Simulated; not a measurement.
{"formula": "K7O2I3", "space_group": "Cmmm", "property": "refractive index and optical absorption", "method": {"name": "r²SCAN+rVV10 by independent particles, moved to HSE06's gap, without excitons, local fields, phonons or spin–orbit coupling", "program": "dft", "known_error": "In our tests on 54 crystals with direct gaps over 1.2 eV, it missed the refractive index measured below the gap by 3% on average, while Abbe numbers were about a quarter too high, and absorption near the edge was often only half the measured."}, "notes": ["If p, d or f levels of I form a band edge, spin–orbit coupling mixes them, which can brighten a weak or forbidden transition, though not one that parity forbids, and can shrink the spread between polarisations.", "The onsets share the error of HSE06's gap. In our tests on 150 semiconductors to which it gave 1 to 4 eV, HSE06 missed the measured gap by 0.3 eV on average, and was up to about 1 eV too narrow in ionic ones.", "The remaining notes are on the crystal's structure and ground state.", "The gap in r²SCAN+rVV10 is typically 20 to 30% too narrow, by our tests."], "caution": "The crystal's structure or ground state is in some doubt; see the notes after the results.", "structure": {"cell": {"a": 5.296, "b": 27.196, "c": 5.172}, "sites": [["K", "2a", 0, 0, 0], ["K", "4i", 0, 0.1901, 0], ["K", "4i", 0, 0.4042, 0], ["K", "4j", 0, 0.0962, 0.5], ["O", "4i", 0, 0.0974, 0], ["I", "2c", 0.5, 0, 0.5], ["I", "4j", 0, 0.3121, 0.5]], "relaxed_in": "r²SCAN+rVV10", "starting_structure": "a calculated one from the Alexandria database"}, "values": {"refractive_index_at_long_wavelengths": 1.74, "electronic_permittivity": 3.01, "refractive_index_at_589_nm": 1.79, "refractive_index_at_589_nm_by_polarisation": {"along a": 1.78, "along b": 1.81, "along c": 1.79}, "birefringence_at_long_wavelengths": 0.026, "birefringence_at_589_nm": 0.036, "abbe_number": null, "onset_of_direct_absorption_at_1_per_μm_eV": 2.62, "onset_above_band_gap_eV": 0.27, "onset_of_direct_absorption_at_10_per_μm_eV": 5.16, "direct_absorption_at_589_nm_per_μm": 0, "efficiency_of_an_ideal_solar_cell_0.5_μm_thick_by_direct_absorption_percent": 9.8}, "ground_state": {"method": "r²SCAN+rVV10", "program": "dft", "energy_above_hull_meV_per_atom": 14, "magnetic_order": "none"}, "notes_on_the_results": {"notes": ["Every transition is moved up by 0.78 eV, which makes the least direct gap 2.36 eV, as in HSE06. That is also its band gap, to within 0.02 eV.", "The transition across r²SCAN+rVV10's least direct gap, at Γ, is weak: its Kane energy 2|p|²/m is 0.17 eV, as a mean over polarisations (0.00 along a, 0.00 along b and 0.52 along c). The first transition at that point whose mean Kane energy is 1 eV or more lies 2.91 eV higher.", "Some polarisation reaches 1 per μm at 2.48 eV, and at 2.64 eV all of them do, a spread of 0.16 eV. By axis, it is first reached at 2.55 eV along a, 2.64 eV along b and 2.48 eV along c.", "Up to 9 eV, the mean ε₂, smoothed by 0.1 eV, has peaks of 4.9 at 7.7 eV and 4.5 at 8.7 eV.", "The mean index rises by 0.0618 from 656 to 486 nm, for an Abbe number of 12.8, which doesn't count, since the crystal absorbs at or near those wavelengths.", "Sunlight (AM1.5G) offers 8.2 mA/cm² above the band gap of 2.35 eV, of which a film 500 nm thick on a mirror, with no reflection at its front, absorbs 5.2. With only the radiative loss of a perfect absorber with that gap, a film's efficiency would be 9.8%.", "The remaining notes are on the crystal's structure and ground state.", "The crystal's strongest bonds, judged by their lengths, formed layers before its relaxation, and now form a three-dimensional network."]}, "run_times": {"this_property": ["HSE06 single point with band energies (12 atoms, 36 k-points, bands at 3 k-points): 17 s on 16 vCPUs (Intel Xeon).", "r²SCAN+rVV10 single point with independent-particle optics (12 atoms, 42 k-points, 21-point k-mesh for the optics, 129 bands, k·p interpolation between the k-points): 94 s on 4 vCPUs (Intel Xeon).", "r²SCAN+rVV10 single point with independent-particle optics (12 atoms, 42 k-points, 1 k-point for the optics, 24 empty bands): 51 s on 4 vCPUs (Intel Xeon).", "Together these used 14 vCPU-minutes."]}}